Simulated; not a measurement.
{"property": "how strain changes a hop's barrier", "host": "SiGe ordered as zinc blende", "formula": "SiGe", "defect": "an interstitial Mn", "symbol": "Mn_i", "method": "Plane-wave PAW DFT, in a supercell of 256 sites with one k-point away from Γ, Gaussian smearing of 0.01 eV and no symmetry, at 0 K and without vibrations, dispersion or spin–orbit coupling. The starts are the lowest form and the highest saddle of the lowest path for long-range travel that a search with elastic bands had found in r²SCAN, without strain and with an older build. r²SCAN relaxed the atoms to 0.005 eV/Å without strain, and to 0.01 at each strain of the series. The saddle, to twice those forces, came from a minimum-mode search that tested its curvature and order once but not its ends, and was mostly followed by relaxations across that mode and our own Newton steps along it. HSE06 and PBEsol each moved the atoms again, without strain. Each method has its own lattice and elastic constants, and its cutoff's middle is 570 eV in r²SCAN, 390 eV in HSE06 and 390 eV in PBEsol. Each relaxed cell was searched for lower electronic states, with an open shell's net spin held. A strained one starts from the unstrained structure and magnetic order, so another form may come lower under strain. Dipoles come from the stress less the perfect supercell's, averaged over the defect's own symmetry.", "known_error": "This kind missed its check against measurements. The main methods missed five measured migration volumes, all small, by 93% of their mean size on average. Only one was in a host with a gap, germanium, where r²SCAN has the right sign but over twice the size. No saddle's anisotropy was checked. A migration volume can depend on the supercell's size, mostly in oxides and Ge. In r²SCAN a larger supercell changed 13 of 77 migration volumes by over 10% and 0.5 Å³, with a median of 19% among those. Ten of them were among the 32 in oxides, and two among the five in Ge.", "definitions": "Strain and stress are positive in tension. The conventional cell's a lies along x and its b in the plane of x and y, and tensors are listed as xx, yy, zz, yz, xz and xy. The elastic dipole is minus the formation energy's slope in the strain, with the atoms' chemical potentials fixed. The relaxation volume is that energy's slope in the pressure, where 1 Å³ is 6.24 meV/GPa. It's the crystal's change of volume at a fixed number of sites. An atom's listed neighbours are only its nearest, and may leave out bonds that are over about a tenth longer. The barrier is the saddle's energy over the lowest form's, which needn't lie beside it, and leaves out the defect's formation. The migration dipole is the saddle's less the mean over the lowest form's orientations, and a positive migration volume means that pressure raises the barrier. Under biaxial strain the crystal is a film on the named plane with a free face, and under uniaxial stress a bar along the named direction with free sides, both by linear elasticity. Planes or directions that are alike in r²SCAN are listed apart where another method tells them apart. They may be alike only by chance. Otherwise that method's state has less symmetry, or a slight distortion was averaged away in r²SCAN, and then which of them is singled out is arbitrary. Slopes are for the printed orientation under each equivalent plane or direction. The series takes at each sign the one that lowers the energy most, as if the defect could turn, and does so for the form and the saddle separately, so it gives the easiest copy of this hop, which needn't be enough for long-range travel. The barrier's slopes hold only while a strain splits the lowest form's orientations by less than kT.", "notes": ["This charge needn't be the stable one at a given Fermi level.", "In PBEsol the dipole of the saddle has other axes than in r²SCAN, so that state has turned or taken another distortion.", "The test that the saddle is of first order didn't settle.", "The series has no value for the saddle at any strain, since its run didn't finish."], "host_crystal": {"space_group": "F-43m", "a_b_c_Å": {"r²SCAN": [5.547, 5.547, 5.547], "HSE06": [5.551, 5.551, 5.551], "PBEsol": [5.54, 5.54, 5.54]}, "volume_per_atom_Å3": {"r²SCAN": 21.33, "HSE06": 21.38, "PBEsol": 21.25}, "bulk_modulus_GPa": {"r²SCAN": 84, "HSE06": 85, "PBEsol": 81}, "elastic_constants_in_r²SCAN_GPa": {"C11": 149, "C12": 52, "C44": 77}, "band_gap_eV": {"r²SCAN": 0.77, "HSE06": 1.1, "PBEsol": 0.46}, "gap_under_pressure_meV_per_GPa": {"r²SCAN": -17.6, "HSE06": -17.6, "PBEsol": -19.4}}, "lowest_form": {"charge": 0, "net_spin_μB": 3, "structure_in_r²SCAN": {"point_group_within_0.04_Å": "3m", "in_words": "One Mn lies between the sites, with 4 Si at 2.42 to 2.50 Å and 6 Ge at 2.76 to 2.86 Å. The largest moments, in μB, are 2.92 on Mn.", "nearest_atoms_Å": ["Mn 0.00 0.00 0.00", "Si -1.43 1.43 -1.34", "Si 1.34 1.43 1.43", "Si -1.43 -1.34 1.43", "Si 1.44 -1.44 -1.44", "Ge 0.00 -2.76 0.00", "Ge 2.76 0.00 0.00", "Ge 0.00 0.00 -2.76", "Ge -2.86 0.02 0.02", "Ge -0.02 2.86 0.02", "Ge -0.02 0.02 2.86"]}, "Bader_charges_and_volumes_in_r²SCAN": "Mn +0.48 e and 12.7 Å³; the perfect host's Ge -0.35 e and 23.4 Å³; the perfect host's Si +0.35 e and 19.2 Å³", "elastic_dipole_eV": {"r²SCAN": [2.6, 2.6, 2.6, 0.8, -0.8, -0.8], "HSE06": [3.1, 3.1, 3.1, 0.8, -0.8, -0.8], "PBEsol": [1.4, 1.4, 1.4, 0.5, -0.5, -0.5]}, "relaxation_volume_Å3": {"r²SCAN": 5.0, "HSE06": 5.9, "PBEsol": 2.8}}, "saddle": {"charge": 0, "net_spin_μB": 3, "structure_in_r²SCAN": {"point_group_within_0.04_Å": "m", "in_words": "One Mn lies between the sites, with 3 Ge at 2.40 to 2.52 Å and 3 Si at 2.44 to 2.47 Å. The largest moments, in μB, are 2.99 on Mn.", "nearest_atoms_Å": ["Mn 0.00 0.00 0.00", "Ge 1.03 -1.92 1.01", "Ge 1.03 1.02 -1.93", "Si 2.39 -0.34 -0.35", "Si -0.46 -0.36 2.40", "Si -0.46 2.40 -0.36", "Ge -1.98 1.10 1.09"]}, "Bader_charges_and_volumes_in_r²SCAN": "Mn +0.48 e and 13.1 Å³", "elastic_dipole_eV": {"r²SCAN": [5.8, 4.9, 4.9, 0.5, -0.3, -0.3], "HSE06": [5.9, 6.5, 5.5, -0.7, 0.2, -1.4], "PBEsol": [4.2, 4.2, 3.9, 0.3, 1.0, -0.2]}, "relaxation_volume_Å3": {"r²SCAN": 9.9, "HSE06": 11.2, "PBEsol": 8.1}}, "hop": {"largest_moves_between_its_ends": "Mn by (1.3, 1.4, 1.3) Å", "barrier_eV": {"r²SCAN": 0.58, "HSE06": 0.58, "PBEsol": 0.6}, "migration_dipole_eV": {"r²SCAN": [3.2, 2.3, 2.3, 0.5, -0.3, -0.3], "HSE06": [2.8, 3.4, 2.4, -0.7, 0.2, -1.4], "PBEsol": [2.8, 2.7, 2.5, 0.3, 1.0, -0.2]}, "migration_volume_Å3": {"r²SCAN": 4.9, "HSE06": 5.3, "PBEsol": 5.3}, "slopes_of_the_barrier": {"meV_per_%_of_biaxial_strain": {"(0 0 1)": {"r²SCAN": -38, "HSE06": -44, "PBEsol": -36}, "(0 1 0)": {"r²SCAN": -38, "HSE06": -28, "PBEsol": -33}, "(1 0 0)": {"r²SCAN": -24, "HSE06": -38, "PBEsol": -31}}, "meV_per_%_of_strain_under_uniaxial_stress": {"[1 1 0]": {"r²SCAN": -15, "HSE06": -7, "PBEsol": -16}, "[1 -1 0]": {"r²SCAN": -22, "HSE06": -35, "PBEsol": -19}, "[1 0 -1]": {"r²SCAN": -22, "HSE06": -11, "PBEsol": -5}, "[0 1 1]": {"r²SCAN": -17, "HSE06": -11, "PBEsol": -18}, "[0 1 -1]": {"r²SCAN": -6, "HSE06": -26, "PBEsol": -12}, "[1 0 1]": {"r²SCAN": -15, "HSE06": -16, "PBEsol": -26}}}, "classical_rates_with_an_assumed_prefactor_of_1e13_per_s": {"at_400_°C": {"log10_of_hops_per_s": {"r²SCAN": 8.6, "HSE06": 8.7, "PBEsol": 8.5}, "factor_at_1_GPa_of_pressure": {"r²SCAN": 0.59, "HSE06": 0.56, "PBEsol": 0.56}, "range_of_the_methods_in_decades": 0.1}, "at_1000_°C": {"log10_of_hops_per_s": {"r²SCAN": 10.7, "HSE06": 10.7, "PBEsol": 10.6}, "factor_at_1_GPa_of_pressure": {"r²SCAN": 0.76, "HSE06": 0.74, "PBEsol": 0.74}, "range_of_the_methods_in_decades": 0.1}}}, "agreement_of_the_methods": "Each of the defect's volumes and slopes has 3 methods. Of the 12 that aren't close to zero, they agree on every sign, and their range is a median 41% of the largest size.", "series_in_r²SCAN": {"hydrostatic_pressure": {"volume_change_%": [-1.5, 0.0, 1.5], "pressure_GPa": [1.31, 0.0, -1.22], "lowest_form": {"change_in_formation_energy_meV": [40, 0, -39], "mean_distance_from_Mn_to_its_4_nearest_Si_Å": [2.433, 2.441, 2.45]}, "saddle": {"change_in_formation_energy_meV": [null, 0, null], "mean_distance_from_Mn_to_its_3_nearest_Ge_Å": [null, 2.443, null]}, "barrier_eV": [null, 0.582, null]}, "biaxial_strain_on_(0 0 1)_unless_another_is_named": {"strain_%": [-2.0, -1.0, 0.0, 1.0, 2.0], "stress_GPa": [-3.53, -1.7, 0.0, 1.59, 3.06], "volume_change_per_unit_strain": 1.3, "lowest_form": {"change_in_formation_energy_meV": [32, 24, 0, -47, -106], "mean_distance_from_Mn_to_its_4_nearest_Si_Å": [2.427, 2.434, 2.441, 2.449, 2.458]}, "saddle": {"change_in_formation_energy_meV": [null, null, 0, null, null], "mean_distance_from_Mn_to_its_3_nearest_Ge_Å": [null, null, 2.443, null, null]}, "barrier_eV": [null, null, 0.582, null, null]}, "uniaxial_stress_along_[1 1 0]_unless_another_is_named": {"strain_%": [-1.0, 0.0, 1.0], "stress_GPa": [-1.63, 0.0, 1.55], "volume_change_per_unit_strain": 0.63, "lowest_form": {"direction": ["[1 1 0]", null, "[1 -1 0]"], "change_in_formation_energy_meV": [6, 0, -33], "mean_distance_from_Mn_to_its_4_nearest_Si_Å": [2.439, 2.441, 2.447]}, "saddle": {"change_in_formation_energy_meV": [null, 0, null], "mean_distance_from_Mn_to_its_3_nearest_Ge_Å": [null, 2.443, null]}, "barrier_eV": [null, 0.582, null]}}, "run_times": ["r²SCAN relaxation and search for lower states of the perfect supercell, in the DFT code (256 atoms): 176 s on 32 vCPUs (AMD EPYC).", "r²SCAN relaxation and search for lower states, in the DFT code (257 atoms): 607 s on 32 vCPUs (AMD EPYC).", "r²SCAN relaxations and searches for lower states under strain of the perfect supercell, in the DFT code, 6 runs (256 atoms): 311 to 686 s each on 32 vCPUs (AMD EPYC).", "r²SCAN relaxations and searches for lower states under strain, in the DFT code (257 atoms): 7,749 s on 32 vCPUs (AMD EPYC).", "r²SCAN saddle search and search for lower states, in the DFT code (257 atoms): 10,576 s on 32 vCPUs (AMD EPYC).", "HSE06 relaxation and search for lower states of the perfect supercell, in the DFT code (256 atoms): 55 s on one H200.", "HSE06 relaxation and search for lower states, in the DFT code (257 atoms): 2,157 s on 32 vCPUs (AMD EPYC).", "HSE06 saddle search and search for lower states, in the DFT code (257 atoms): 1,617 s on one H100.", "PBEsol relaxation and search for lower states of the perfect supercell, in the DFT code (256 atoms): 169 s on 16 vCPUs (AMD EPYC).", "PBEsol relaxation and search for lower states, in the DFT code (257 atoms): 665 s on 16 vCPUs (Intel Xeon).", "PBEsol saddle search and search for lower states, in the DFT code (257 atoms): 7,334 s on 16 vCPUs (AMD EPYC)."]}